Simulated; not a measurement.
{"formula": "Cs2TeI6", "space_group": "Fm-3m", "property": "Seebeck coefficient against doping and temperature", "of": {"carriers": "holes"}, "method": {"name": "Boltzmann equation at a constant relaxation time, on r²SCAN's bands with spin–orbit coupling and without rVV10", "program": "The DFT code and BoltzTraP2 26.3.1", "known_error": "In our only tests with gaps over 1 eV in r²SCAN, on three oxides and TiCoSb, whose gaps reach 2.2 eV, it fell short of all 14 measured coefficients, typically by a third."}, "notes": ["BoltzTraP2 interpolated the bands from 67 k-points that symmetry leaves distinct, and misses further points near the edges by about 1 meV.", "Each mass is that of one parabolic band with as many holes and the same conductivity or Seebeck coefficient. Those are of the holes alone, and count the undoped crystal's own among them.", "While one sign of carrier conducts, the coefficient depends on how the relaxation time changes with energy, and not on its length. The second set of values has scattering in proportion to the density of states, which in doped crystals missed measurements by more, nearly always falling short, and sometimes had the wrong sign.", "The highest power factor is sought among the dopings of 10¹⁷ to 10²¹ per cm³ that give the coefficient the carriers' own sign, and leave the Fermi level within 0.5 eV of the gap.", "Doping only moves the Fermi level in the static crystal's bands, which is crude at 10²¹ per cm³. Phonon drag and polarons are left out, and whether the crystal can be so doped or so heated isn't calculated.", "The remaining notes are on the crystal's structure and ground state.", "The gap of a halide in r²SCAN+rVV10 is typically 25 to 35% too narrow, by our tests.", "With spin–orbit coupling a gap in r²SCAN+rVV10 is usually too narrow, so it needn't be nearer the real one than the gap without."], "caution": "Some of these results are doubtful; see the notes after them.", "values": {"net_doping_per_cm3": [1e+18, 1e+19, 1e+20, 1e+21], "seebeck_coefficient_microvolt_per_K": {"300 K": [658, 460, 266, 98], "600 K": [729, 530, 333, 137], "900 K": [650, 560, 363, 164]}, "seebeck_coefficient_with_scattering_by_density_of_states_microvolt_per_K": {"300 K": [585, 388, 200, 69], "600 K": [689, 491, 296, 118], "900 K": [87, 527, 340, 149]}, "conductivity_over_relaxation_time_1e18_per_ohm_m_s": {"300 K": [0.019, 0.19, 1.9, 15], "600 K": [0.014, 0.14, 1.4, 12], "900 K": [0.012, 0.11, 1.1, 9.8]}, "undoped_seebeck_coefficient_microvolt_per_K": {"900 K": -562}, "undoped_seebeck_coefficient_with_scattering_by_density_of_states_microvolt_per_K": {"900 K": -710}, "undoped_conductivity_over_relaxation_time_1e18_per_ohm_m_s": {"900 K": 0.0086}, "undoped_carriers_of_each_sign_per_cm3": {"900 K": 1e+17}, "fermi_level_below_the_valence_band_top_eV": {"300 K": [-0.13, -0.07, -0.01, 0.08], "600 K": [-0.33, -0.21, -0.09, 0.05], "900 K": [-0.54, -0.36, -0.18, 0.02]}, "conductivity_mass_in_electron_masses": {"300 K": [1.5, 1.5, 1.5, 1.9], "600 K": [2.0, 2.0, 2.0, 2.3], "900 K": [2.5, 2.5, 2.5, 2.9]}, "seebeck_mass_in_electron_masses": {"300 K": [3.6, 3.6, 3.6, 3.5], "600 K": [3.1, 3.1, 3.1, 2.7], "900 K": [2.6, 2.6, 2.6, 2.3]}, "highest_power_factor_over_relaxation_time_1e10_W_per_m_K2_s": {"300 K": 18, "600 K": 25, "900 K": 27}, "doping_at_that_power_factor_per_cm3": {"300 K": 4e+20, "600 K": 6e+20, "900 K": 7e+20}, "seebeck_coefficient_at_that_power_factor_microvolt_per_K": {"300 K": 161, "600 K": 186, "900 K": 194}, "gap_of_these_bands_eV": 1.25}, "structure": {"cell": {"a": 11.683}, "sites": [["Cs", "8c", 0.25, 0.25, 0.25], ["Te", "4a", 0, 0, 0], ["I", "24e", 0.252, 0, 0]], "relaxed_in": "r²SCAN+rVV10", "starting_structure": "a calculated one from the Materials Project"}, "ground_state": {"method": "r²SCAN+rVV10", "program": "dft", "energy_above_hull_meV_per_atom": 0, "magnetic_order": "none"}, "notes_on_the_results": {"notes": ["The undoped crystal's own electrons and holes change the coefficient by 10 μV/K or more up to 10¹⁸ per cm³ at 900 K, and the second set's often at heavier doping and lower temperature too. Those values hang on the gap, and on giving electrons and holes the same relaxation time. r²SCAN usually makes a gap too narrow. HSE06 gives these bands a gap of 1.58 eV.", "The bands have a gap of 1.25 eV, against a gap of 1.48 eV without spin–orbit coupling.", "Within 0.3 eV of their top, the valence bands have maxima at Γ (one valley, shared by 2 bands) and at X (3 valleys). Valleys with a barrier of under 15 meV between them count as one.", "The undoped values hang on the gap, and the coefficient above all on the assumption that electrons and holes have the same relaxation time. At 300 and 600 K the gap is too wide for the sums to give them."]}, "run_times": {"this_property": ["r²SCAN single point, 2 runs (9 atoms): 7 s (3×3×3 k-mesh) and 9 s (5×5×5 k-mesh) on 4 vCPUs (Intel Xeon).", "r²SCAN single point with band energies, 3 runs (9 atoms, 3×3×3 k-mesh): from 9 s (bands at 15 k-points) to 11 s (bands at 22 k-points) on 4 vCPUs (Intel Xeon), summing to 30 s.", "r²SCAN+SOC single point with band energies, 3 runs (9 atoms, 3×3×3 k-mesh): from 9 s (bands at 10 k-points) to 28 s (bands at 69 k-points) on 16 vCPUs (AMD EPYC), summing to 50 s.", "BoltzTraP2, band interpolation and Boltzmann transport (9 atoms, 11 bands, 67 irreducible k-points): 4 s on 4 vCPUs (AMD EPYC).", "BoltzTraP2, band interpolation and search for valleys (9 atoms, 11 bands, 67 irreducible k-points): 2 s on 4 vCPUs (AMD EPYC).", "Together these used 17 vCPU-minutes."]}}